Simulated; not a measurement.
{"formula": "TiTaN2", "space_group": "P4/mmm", "property": "a calculation that gave no result", "of": {"calculation": "a core-hole calculation", "settings": {"element": "Ti", "functional": "hse06"}}, "method": {"name": "a core-hole calculation in HSE06, for the crystal as relaxed in r²SCAN", "program": "dft"}, "structure": {"cell": {"a": 3.061, "c": 4.31}, "sites": [["Ti", "1a", 0, 0, 0], ["Ta", "1d", 0.5, 0.5, 0.5], ["N", "1b", 0, 0, 0.5], ["N", "1c", 0.5, 0.5, 0]], "relaxed_in": "r²SCAN", "starting_structure": "an ordered model of a disordered alloy, made by putting other elements into a structure from the Materials Project or the Crystallography Open Database and relaxing it with the learned potential PET-OMat"}, "ground_state": {"method": "r²SCAN", "program": "dft", "energy_above_hull_meV_per_atom": 154, "magnetic_order": "none"}, "notes_on_the_results": {"notes": ["The DFT code gave no binding energy, since with the hole the supercell's moments or occupations changed by more than it allows for a hole."]}, "run_times": {"this_calculation": ["HSE06 single point (4 atoms, 576 k-points): 27 s on 16 vCPUs (AMD EPYC).", "HSE06 ΔSCF core-level binding energy from a ground state and a spin-polarised core-hole run, with its final state rejected (64 atoms, 36 k-points): 30 min on 32 vCPUs (AMD EPYC).", "Together these used 16 vCPU-hours."]}}